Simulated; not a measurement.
{"formula": "Ca2Zr7O16", "space_group": "R-3", "property": "Seebeck coefficient against doping and temperature", "of": {"carriers": "electrons"}, "method": {"name": "Boltzmann equation at a constant relaxation time, on HSE06's bands with spin–orbit coupling, as our own script fitted them to its levels and r²SCAN's", "program": "The DFT code and BoltzTraP2 26.3.1", "known_error": "In our only tests with gaps over 1 eV in r²SCAN, on three oxides and TiCoSb, whose gaps reach 2.2 eV, it fell short of all 14 measured coefficients, typically by a third. Our checks add no k-points between the lines that a note describes, so a value can occasionally be off by several times what they show, above all where many bands cross near an edge, as in a supercell."}, "notes": ["Each mass is that of one parabolic band with as many electrons and the same conductivity or Seebeck coefficient.", "The values without an axis are for grains of all orientations side by side.", "While one sign of carrier conducts, the coefficient depends on how the relaxation time changes with energy, and not on its length. The second set of values has scattering in proportion to the density of states, which in doped crystals missed measurements by more, nearly always falling short, and sometimes had the wrong sign.", "The highest power factor is sought among the dopings of 10¹⁷ to 10²¹ per cm³ that give the coefficient the carriers' own sign, and leave the Fermi level within 0.5 eV of the gap.", "Doping only moves the Fermi level in the static crystal's bands, which is crude at 10²¹ per cm³. Phonon drag and polarons are left out, and whether the crystal can be so doped or so heated isn't calculated.", "The remaining notes are on the crystal's structure and ground state.", "The gap in r²SCAN is typically 20 to 30% too narrow, by our tests."], "values": {"net_doping_per_cm3": [1e+18, 1e+19, 1e+20, 1e+21], "seebeck_coefficient_microvolt_per_K": {"300 K": [-728, -529, -330, -127], "600 K": [-758, -560, -361, -156], "900 K": [-787, -588, -390, -190]}, "seebeck_coefficient_with_scattering_by_density_of_states_microvolt_per_K": {"300 K": [-724, -525, -327, -127], "600 K": [-760, -562, -363, -159], "900 K": [-788, -589, -391, -191]}, "seebeck_coefficient_by_axis_microvolt_per_K": {"a": {"300 K": [-735, -536, -337, -132], "600 K": [-760, -561, -362, -155], "900 K": [-785, -586, -388, -186]}, "c": {"300 K": [-722, -524, -325, -123], "600 K": [-758, -559, -360, -156], "900 K": [-788, -590, -391, -192]}}, "conductivity_over_relaxation_time_1e18_per_ohm_m_s": {"300 K": [0.0067, 0.067, 0.66, 5.9], "600 K": [0.0047, 0.047, 0.46, 4.1], "900 K": [0.0036, 0.036, 0.35, 3.2]}, "conductivity_over_relaxation_time_by_axis_1e18_per_ohm_m_s": {"a": {"300 K": [0.0046, 0.046, 0.45, 4.2], "600 K": [0.0033, 0.033, 0.33, 2.9], "900 K": [0.0025, 0.025, 0.25, 2.2]}, "c": {"300 K": [0.011, 0.11, 1.1, 9.3], "600 K": [0.0074, 0.074, 0.73, 6.5], "900 K": [0.0057, 0.057, 0.56, 5.1]}}, "fermi_level_above_the_conduction_band_bottom_eV": {"300 K": [-0.17, -0.11, -0.05, 0.02], "600 K": [-0.38, -0.26, -0.14, -0.01], "900 K": [-0.61, -0.43, -0.25, -0.05]}, "conductivity_mass_in_electron_masses": {"300 K": [4.2, 4.2, 4.3, 4.8], "600 K": [6.0, 6.0, 6.1, 6.9], "900 K": [7.9, 7.9, 8.0, 8.8]}, "seebeck_mass_in_electron_masses": {"300 K": [6.1, 6.1, 6.0, 4.9], "600 K": [3.9, 3.9, 3.8, 3.2], "900 K": [3.2, 3.2, 3.2, 2.9]}, "highest_power_factor_over_relaxation_time_1e10_W_per_m_K2_s": {"300 K": 11, "600 K": 11, "900 K": 11}, "doping_at_that_power_factor_per_cm3": {"300 K": 5e+20, "600 K": 6e+20, "900 K": 9e+20}, "seebeck_coefficient_at_that_power_factor_microvolt_per_K": {"300 K": -190, "600 K": -198, "900 K": -196}, "gap_of_these_bands_eV": 5.49}, "structure": {"cell": {"a": 6.368, "c": 26.512}, "sites": [["Ca", "6c", 0, 0, 0.3331], ["Zr", "3a", 0, 0, 0], ["Zr", "18f", 0.001, 0.3734, 0.8862], ["O", "6c", 0, 0, 0.2386], ["O", "6c", 0, 0, 0.425], ["O", "18f", 0.0086, 0.2903, 0.9599], ["O", "18f", 0.0142, 0.2906, 0.1361]], "relaxed_in": "r²SCAN", "starting_structure": "a guess, made by putting other elements into another crystal's structure, and relaxing or resizing it with learned potentials"}, "ground_state": {"method": "r²SCAN", "program": "dft", "energy_above_hull_meV_per_atom": 0, "magnetic_order": "none"}, "notes_on_the_results": {"notes": ["The bands are r²SCAN's, corrected by a fit to HSE06's own levels at 34 k-points. Near the edges the fit misses a point that is left out of it by about 2 meV, on average.", "The bands have a gap of 5.49 eV, against a gap of 4.43 eV in r²SCAN with spin–orbit coupling.", "Within 0.3 eV of their bottom, the conduction bands have minima at the zone-boundary point k = (0, 0.5, 1) (3 valleys) and at a point near k = (0.19, 0.14, 1.39) (one valley, 0.23 eV higher). Here k is in the reciprocal axes of the conventional cell. Valleys with a barrier of under 15 meV between them count as one. Where two bands cross, the interpolation can make the crossing look like a valley.", "The sums count the calculated bands' states within 1.2 eV of the band edges, with BoltzTraP2's limit on the Fermi function's argument (fd._FD_XMAX) set to 60. For the second set, our script finds the mean squared velocity at each energy in bins of 0.005 meV, on up to eight randomly shifted k-meshes.", "BoltzTraP2 interpolated the bands from 418 k-points that symmetry leaves distinct, and misses further points near the edges by about 1 meV. The crystal's lattice planes lie up to 8.8 Å apart, so each k-point near a band edge was put on a line of 16 across the zone, at right angles to those planes. As a check, the sums were repeated with lines of half as many, and with a Fourier series that is smoother from one line to the next, each time with other random shifts. That changes the given tables of Seebeck coefficients and conductivities by 1% or less, with a coefficient's size taken as at least 86 μV/K and at most 500."]}, "run_times": {"this_property": ["r²SCAN+SOC single point with band energies, 9 runs (25 atoms, 32 k-points): from 13 s (bands at 4 k-points) to 8.1 min (bands at 67 k-points) on 16 vCPUs, summing to 22 min.", "Gaussian-process model of a hybrid's correction to the bands, 3 runs: 2 to 3 s each on 4 vCPUs (AMD EPYC), summing to 7 s.", "HSE06+SOC single point with band energies, 4 runs (25 atoms, 16 k-points, light settings): from 2.0 min (bands at 6 k-points) to 2.6 min (bands at 9 k-points) on 32 vCPUs (AMD EPYC), summing to 9.2 min.", "BoltzTraP2, band interpolation and Boltzmann transport, 3 runs (25 atoms, 23 bands): from 36 s to 50 s (both of those: 418 irreducible k-points) on 4 vCPUs (AMD EPYC), summing to 2.1 min.", "BoltzTraP2, band interpolation and search for valleys (25 atoms, 23 bands, 85 irreducible k-points): 3 s on 4 vCPUs (AMD EPYC).", "Together these used 11 vCPU-hours."]}}